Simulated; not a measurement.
{"formula": "RbCoMnSe3", "space_group": "P2_1/m", "property": "orbital make-up of the electronic states", "method": {"name": "r²SCAN, with Löwdin's projections of the states", "program": "our DFT code", "known_error": "In our tests on 61 crystals, our DFT code and VASP agreed within 0.05 eV on a centre and 1 point on a share nine times in ten, but another choice of orbitals often changes a share by 10 to 60% of itself, and typically moves a centre by 0.1 eV, or by 0.3 for an early metal's d and 0.7 for a metal's p."}, "notes": ["Our DFT code projects the states on free atoms' orbitals, made orthogonal by Löwdin's method, and our own script averages over energy, so counts and shares are approximate.", "A shell's centre is the mean energy of the middle 80% of its filled states, over all its element's atoms, and its marks are the means around their 10% and 90% points. Its count includes its share of the bonds, so a formally empty shell has one too.", "Energies are from the Fermi level, and states are counted down to −12 eV, or −17 for Rb 4p and Se 4p. A shell may have gaps between its marks, so its centre is a mean and needn't be a level. Weight in a distant band can pull a mark far out, and the centre too.", "Densities of states are of both spins, and are converged to about 5%, except beside narrow peaks and in dips. Those at the Fermi level are averaged over about 0.1 eV, so beside a steep edge they take in its tail.", "The empty d shell of Rb isn't projected on, though those of Ca, Sr and Ba are. So the other atoms' figures take in part of that weight, and can read up to about a fifth higher than they would beside one of those three.", "The rest of the states lies in shells that aren't named, such as most elements' outer s, or in no orbital, as between the atoms. Most metals' empty p shells aren't projected on, so their neighbours' counts and shares take in part of that weight.", "These states are calculated without spin–orbit coupling, which would split Rb 4p and Se 4p.", "The remaining notes are on the crystal's structure and ground state.", "r²SCAN can give a metal moments that are too large, or that the real one lacks, and can choose the wrong order."], "caution": "The crystal's structure or ground state is in some doubt; see the notes after the results.", "structure": {"cell": {"a": 9.012, "b": 3.768, "c": 11.104, "beta": 121.32}, "sites": [["Rb", "2e", 0.0286, 0.25, 0.2272], ["Co", "2e", 0.5185, 0.25, 0.6042], ["Mn", "2e", 0.4729, 0.25, 0.1192], ["Se", "2e", 0.3214, 0.25, 0.8424], ["Se", "2e", 0.6737, 0.25, 0.4842], ["Se", "2e", 0.7005, 0.25, 0.8565]], "relaxed_in": "r²SCAN", "starting_structure": "a calculated one from the Open Quantum Materials Database"}, "values": {"filled_shells": {"Rb 4p": {"electrons_per_atom": 6.0, "centre_eV": -11.68, "lower_mark_eV": -12.1, "upper_mark_eV": -11.5}, "Co 3d": {"electrons_per_atom": 7.5, "centre_eV": -2.59, "lower_mark_eV": -4.5, "upper_mark_eV": -0.6}, "Mn 3d": {"electrons_per_atom": 5.3, "centre_eV": -3.43, "lower_mark_eV": -4.6, "upper_mark_eV": -1.6}, "Se 4p": {"electrons_per_atom": 4.9, "centre_eV": -2.98, "lower_mark_eV": -4.8, "upper_mark_eV": -1.0}}, "states_at_the_fermi_level_per_eV_per_atom": 0.18, "mean_states_per_eV_per_atom_in_ranges_from_the_fermi_level": {"−1.5 to 0 eV": 0.59, "−0.3 to 0 eV": 0.15, "0 to 0.3 eV": 0.35, "0 to 1.5 eV": 0.36}, "shares_at_the_fermi_level_percent": {"Se 4p": 57, "Co 3d": 20, "Mn 3d": 17, "the rest": 6}, "states_at_the_fermi_level_per_eV_per_atom_of_its_element": {"Co 3d": 0.21, "Mn 3d": 0.19, "Se 4p": 0.2}}, "ground_state": {"method": "r²SCAN", "program": "our DFT code", "energy_above_hull_meV_per_atom": 57, "magnetic_order": "antiferromagnetic"}, "notes_on_the_results": {"notes": ["Within 1.5 eV of the Fermi level the density of states, per eV and atom and averaged over about 0.1 eV, is highest (0.94) at −0.60 eV. Within 1.5 eV of the Fermi level it is lowest (0.069) at +0.60 eV.", "The remaining notes are on the crystal's structure and ground state.", "The crystal's relaxation moved far from the starting structure.", "The ground state's bands, in r²SCAN, touch or overlap only slightly, and that functional can close a real gap."]}, "run_times": {"this_property": ["Our DFT code, r²SCAN single point with density of states (12 atoms, 160 k-points, 952-point k-mesh for the density of states, spin-polarised): 6.1 min on 16 vCPUs (Intel Xeon)."]}}